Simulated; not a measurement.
{"formula": "Mn3TeO6", "space_group": "R-3", "property": "altermagnetism and spin splitting", "method": {"name": "r²SCAN+U (U = 1.7 eV on Mn)", "program": "dft", "known_error": "Its classing of a given order agreed with a second analysis for all 137 antiferromagnets in our tests, so it is as sure as the calculated order and structure."}, "notes": ["These values belong to the calculated collinear order, which may well not be the real one, and another order would have others.", "The values leave out spin–orbit coupling.", "The remaining notes are on the crystal's structure and ground state.", "In our tests on oxides of divalent Mn or Ni, the gap in r²SCAN with a U was mostly too narrow, by up to 1.8 eV.", "r²SCAN+U can choose the wrong magnetic order, or give one to a crystal that really has none."], "structure": {"cell": {"a": 8.885, "c": 10.714}, "sites": [["Mn", "18f", 0.0382, 0.264, 0.2134], ["Te", "3a", 0, 0, 0], ["Te", "3b", 0, 0, 0.5], ["O", "18f", 0.0265, 0.1831, 0.889], ["O", "18f", 0.0318, 0.1974, 0.403]], "relaxed_in": "r²SCAN+U (U = 1.7 eV on Mn)", "starting_structure": "a measured one from the Crystallography Open Database"}, "values": {"is_altermagnet": false, "largest_spin_moment_within_a_sphere_μB": 4.19}, "ground_state": {"method": "r²SCAN+U", "program": "dft", "energy_above_hull_meV_per_atom": 9, "magnetic_order": "antiferromagnetic"}, "notes_on_the_results": {"notes": ["In the calculated order, spins are opposed in 2/3 of the Mn–Mn pairs at 3.24 Å and in 1/3 at 3.31 Å. The real crystal's pattern can be another.", "It isn't an altermagnet, since a translation takes one spin's atoms to the other's, which makes the two spins' bands the same at every k-point. None of the orders that were searched is one."]}}